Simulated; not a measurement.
{"formula": "Na2BeB2O5", "space_group": "C2/c", "property": "point defect", "of": {"defect": "B vacancy"}, "method": {"name": "HSE06 supercell at one k-point, with the atoms held where r²SCAN left them after a search in PBEsol, and corrected for its size", "program": "VASP 6.6.1, with our DFT code for the band gap and the permittivities, and pydefect 0.10.1 for the correction"}, "notes": ["Charges from +3 to −3 were calculated, in a supercell of 80 atoms whose images lie 9.7 Å apart. There, at one mean-value k-point, away from Γ, VASP relaxed 45 defect structures with PBEsol, and then, with r²SCAN, the best at each charge that the defect held. A relaxation stops, often at its first step in the second functional, once it is predicted to gain under 4 meV more in the first or 8 meV in the second, and that gain is counted. One that runs out of steps may have up to 50 meV left. The size correction (after Kumagai and Oba) uses a static permittivity of 4.6 to 6.1 by axis.", "VASP then ran HSE06 on six of the defect's structures and on the perfect cell, with the atoms held. Those are the states that were stable in r²SCAN or might become so, and the hybrid hasn't tested any other charge. The valence-band top is the perfect cell's highest level, moved by r²SCAN's step from its k-point to the true top, and the gap of 6.8 eV is HSE06's by our DFT code.", "Only the nearest neighbours are listed, so longer bonds may be left out.", "The remaining notes are on the crystal's structure and ground state.", "The gap in r²SCAN is typically 20 to 30% too narrow, by our tests."], "caution": "Some of these results are doubtful; see the notes after them.", "values": {"host_band_gap_eV": 6.76, "stable_charges": [2, 1, 0, -1, -2, -3], "transition_levels": [{"charges": "+2/+1", "above_valence_band_eV": 0.21, "below_conduction_band_eV": 6.55}, {"charges": "+1/0", "above_valence_band_eV": 2.65, "below_conduction_band_eV": 4.11}, {"charges": "0/-1", "above_valence_band_eV": 3.04, "below_conduction_band_eV": 3.72}, {"charges": "-1/-2", "above_valence_band_eV": 4.58, "below_conduction_band_eV": 2.18}, {"charges": "-2/-3", "above_valence_band_eV": 4.81, "below_conduction_band_eV": 1.95}]}, "structure": {"cell": {"a": 5.782, "b": 8.143, "c": 8.868, "beta": 100.28}, "sites": [["Na", "8f", 0.0148, 0.1948, 0.0749], ["Be", "4e", 0, 0.7904, 0.25], ["B", "8f", 0.1652, 0.4928, 0.6768], ["O", "4e", 0, 0.4267, 0.25], ["O", "8f", 0.1559, 0.3277, 0.6588], ["O", "8f", 0.1697, 0.0888, 0.8722]], "relaxed_in": "r²SCAN", "starting_structure": "a measured one from the Crystallography Open Database"}, "ground_state": {"method": "r²SCAN", "program": "our DFT code", "energy_above_hull_meV_per_atom": 0, "magnetic_order": "none"}, "notes_on_the_results": {"notes": ["As the Fermi level rises through the gap, the defect's charge goes from +2 to +1, then 0, then −1, then −2, then −3. (+2/+1) lies 0.21 eV above the valence-band top and 6.55 eV below the conduction-band bottom. (+1/0) lies 2.65 eV above the valence-band top and 4.11 eV below the conduction-band bottom. (0/−1) lies 3.04 eV above the valence-band top and 3.72 eV below the conduction-band bottom. (−1/−2) lies 4.58 eV above the valence-band top and 2.18 eV below the conduction-band bottom. (−2/−3) lies 4.81 eV above the valence-band top and 1.95 eV below the conduction-band bottom.", "Counting from the valence-band top, the study from r²SCAN's energies, in the same gap, has (+2/+1) at 0.30 eV; (+1/0) at 2.46 eV; (0/−1) at 3.18 eV; (−1/−2) at 4.19 eV; (−2/−3) at 4.94 eV.", "At a charge of −3, one Na atom nearby moves 1.7 Å towards the site, and then has 4 O at 2.20 to 2.49 Å, while one other Na atom moves 1.2 Å towards the site. At a charge of −2, with one unpaired electron and 92% of the atoms' spin on two O, one Na atom nearby moves 1.4 Å towards the site, and then has 5 O at 2.23 to 2.69 Å, while one other Na atom moves 1.1 Å towards the site. At a charge of −1, its 3 nearest O (at first 1.35 to 1.41 Å away) move by up to 0.4 Å outwards and 0.1 Å inwards, and two O have formed a bond of 1.49 Å. At a charge of 0, with one unpaired electron and 58% of the atoms' spin on one O, one O atom nearby moves 1.2 Å, and then has 1 O at 1.39 Å. At a charge of +1, one O atom nearby moves 1.3 Å, into the empty site, and then has 2 O at 1.41 to 1.52 Å.", "At a charge of +2, HSE06 leaves a force of 1.2 eV/Å, net of any in the perfect cell, on an atom, so that state might gain up to some tenths of an eV by relaxing.", "At a charge of −1 or above, the vacancy's holes can bond the anions around it in many ways. So further starting structures brought those anions together, or moved one towards the empty site. The most promising new structures, if any, were also relaxed in r²SCAN, and count where it finds them clearly lower. A still lower one isn't ruled out. That near the valence-band top, and at so high a charge, (+2/+1) may not lie in the gap at all, given the error of the correction for the cell's size.", "The charge −2 is stable by only 0.11 eV, which is within this method's error, so it may not be stable at all. In the study in r²SCAN, the last hole at a charge of +2 is bound hardly more deeply, if at all, than one that traps itself in the perfect crystal, which gains 1.08 eV with its self-interaction avoided. So it may belong or pass to the host, and that charge may not be stable. HSE06 often makes so wide a gap too narrow, by a few tenths of an eV or, in the widest, by over 2 eV, so levels may lie further from one edge or both than is given, and one just inside the true gap may be missed."], "on_the_method": {"known_error": "This sort of defect wasn't checked systematically, but donors' levels deeper than 0.1 eV were 0.3 eV from measured ones on average, and anion vacancies' 0.5 eV."}}, "run_times": {"this_property": ["Our DFT code, r²SCAN single point (20 atoms, 42 k-points): 16 s on 4 vCPUs (Intel Xeon).", "Our DFT code, HSE06 single point with band energies (20 atoms, 30 k-points, bands at 2 k-points): 78 s on 16 vCPUs (Intel Xeon).", "Our DFT code, r²SCAN single point with band energies (20 atoms, 108 k-points, bands at 4 k-points): 22 s on 4 vCPUs (Intel Xeon).", "Our DFT code, r²SCAN DFPT Γ-point phonons, permittivity and Born charges with their ground state (20 atoms, 42 k-points, further k-points of its own for the field's response): 41 s on 16 vCPUs (Intel Xeon).", "pydefect, finite-size charge corrections, 51 runs: 1 to 3 s each on 4 vCPUs, summing to 1.7 min.", "Its runs, timed or not, include those on the perfect crystal, and the semilocal search for the defect's structures."]}}